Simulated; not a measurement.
{"formula": "CaAgScS3", "space_group": "P2_1/m", "property": "Bader charges", "method": {"name": "r²SCAN, with Bader's analysis of the density", "program": "our DFT code", "known_error": "In our tests on over 100 crystals, our DFT code's and VASP's mean charges of an element differed by 0.01 e in the median, and by about 0.3 e at most, in perchlorates, where our DFT code's match a calculation with all the electrons."}, "notes": ["Sites are numbered by element in the order of the structure's list, and are given only where an element's atoms differ by 0.05 e or more.", "A Bader charge is not an oxidation state: in a salt it's usually smaller, and in an alloy it also counts how the atoms share the space.", "Our own script averages the atoms' charges, and gives any maximum of the density on a bond between two like atoms of a non-metal or metalloid to those atoms.", "The remaining notes are on the crystal's structure and ground state.", "r²SCAN puts Cu's and Ag's filled d levels too high, so such a compound's gap is typically 0.6 to 1.1 eV too narrow, and can close."], "values": {"mean_charges_e": {"Ag": 0.21, "Ca": 1.55, "Sc": 1.87, "S": -1.21}, "charges_of_unlike_sites_e": {"S1": -1.2, "S2": -1.34, "S3": -1.09}, "mean_basin_volumes_Å3": {"Ag": 17.6, "Ca": 13.7, "Sc": 10.3, "S": 27.2}}, "structure": {"cell": {"a": 7.275, "b": 3.821, "c": 9.247, "beta": 106.5}, "sites": [["Ag", "2e", 0.112, 0.25, 0.0909], ["Ca", "2e", 0.26, 0.25, 0.7899], ["Sc", "2e", 0.6886, 0.25, 0.6536], ["S", "2e", 0.0659, 0.25, 0.3445], ["S", "2e", 0.567, 0.25, 0.3654], ["S", "2e", 0.6905, 0.25, 0.9583]], "relaxed_in": "r²SCAN", "starting_structure": "a calculated one from the Open Quantum Materials Database"}, "ground_state": {"method": "r²SCAN", "program": "our DFT code", "energy_above_hull_meV_per_atom": 80, "magnetic_order": "none"}, "run_times": {"this_property": ["Our DFT code, r²SCAN single point with Bader charges (12 atoms, 160 k-points): 25 s on 4 vCPUs (AMD EPYC)."]}}